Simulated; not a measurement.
{"formula": "GdTa3O9", "space_group": "P2_1/m", "property": "magnetic ground state among collinear orders", "method": {"name": "r²SCAN", "program": "dft", "known_error": "On compounds whose moments are Gd's in our tests, it told rightly whether a magnet has a net moment or is an antiferromagnet in 74 of 88, and gave a net moment to 14 of the 68 antiferromagnets."}, "notes": ["The moments are spins alone, and a site's is that within a sphere whose radius is about 0.4 of its atom's shortest bond.", "The values with spin–orbit coupling rest on a further run, with no atom moved and the spins started along c. All the others leave it out.", "In a wide-gap oxide of Ti, V, Nb, Ta, Mo or W, the gap in r²SCAN is typically 0 to 15% below the measured edge of absorption, by our tests."], "caution": "Some of these results are doubtful; see the notes after them.", "values": {"magnetic_order": "antiferromagnetic", "kind_of_order_is_decided_in_this_method": false, "net_moment_μB_per_formula_unit": 0.0, "site_moments_μB": {"Gd": [6.89, -6.89]}, "with_spin_orbit": {"sizes_of_spin_moments_μB": {"Gd": 6.86}}, "without_it_on_the_same_k_points": {"sizes_of_spin_moments_μB": {"Gd": 6.89}}, "list_of_orders": [{"order": "spins opposed in all of the Gd–Gd pairs at 3.91 Å, none at 5.31 Å and none at 8.07 Å", "energy_meV_per_magnetic_atom": -0.5}, {"order": "the ground state's order (spins opposed in all of the Gd–Gd pairs at 3.91 Å, none at 5.31 Å and all at 8.07 Å)", "energy_meV_per_magnetic_atom": -0.5}, {"order": "spins opposed in all of the Gd–Gd pairs at 3.91 Å, all at 5.31 Å and all at 8.07 Å", "energy_meV_per_magnetic_atom": -0.5}, {"order": "spins opposed in all of the Gd–Gd pairs at 3.91 Å, all at 5.31 Å and none at 8.07 Å", "energy_meV_per_magnetic_atom": -0.4}, {"order": "parallel spins", "energy_meV_per_magnetic_atom": 0}]}, "structure": {"cell": {"a": 5.313, "b": 7.485, "c": 8.223, "beta": 92.44}, "sites": [["Gd", "2e", 0.0338, 0.25, 0.4349], ["Ta", "2a", 0, 0, 0], ["Ta", "4f", 0.473, 0.0074, 0.6983], ["O", "2e", 0.0947, 0.25, 0.9807], ["O", "2e", 0.3421, 0.25, 0.657], ["O", "2e", 0.4295, 0.25, 0.3122], ["O", "4f", 0.1506, 0.5612, 0.7855], ["O", "4f", 0.2616, 0.5408, 0.467], ["O", "4f", 0.3226, 0.5536, 0.1204]], "relaxed_in": "r²SCAN", "starting_structure": "a calculated one from the Materials Project"}, "ground_state": {"method": "r²SCAN", "program": "dft", "energy_above_hull_meV_per_atom": 0}, "notes_on_the_results": {"notes": ["By their coarse meshes of k-points, the list's energies can be several meV off.", "The lowest orders that were compared lie within 1 meV per magnetic atom of each other, so in this method the crystal would order only below about 10 K, if at all, unless other pairs of spins couple more strongly.", "Learned potentials relaxed some other structures of this formula and put them higher, and DFT didn't calculate them, so one may still be lower.", "The magnetic order is undecided, since the lowest states are too close to rank with confidence. One of them has a net moment of 7.0 μB per formula unit, and the values are for another. Spins are opposed in all of the Gd–Gd pairs at 3.91 Å and in none at 5.31 Å. The spins form alternating (010) layers, 3.7 Å apart.", "This is the lowest state found from ten collinear starts. The list's distances and energies, per Gd, are from rougher runs with fewer k-points, on the structure relaxed from parallel spins. With the full k-points, and relaxed only where that promised a gain, this state lies 0.5 meV per Gd below parallel spins. The list leaves out further states, from −0.2 up."]}}